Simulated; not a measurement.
{"what": "The passage of one CO molecule from the gas through graphene with a 16-atom hole (four rings, fused as in pyrene) whose 10 rim atoms each carry one F.", "series": ["Gases through graphene with a 16-atom hole (four rings, fused as in pyrene) whose 10 rim atoms each carry one F (the gas changes)", "CO through openings in graphene (the opening changes)"], "method": "Plane-wave PAW DFT in VASP 6.6.1, with Gaussian smearing of 0.05 eV, and a correction of the energy for the cell's dipole. Structures, and every value that names no other method, are from r²SCAN+rVV10 on a shifted 2×2 k-mesh, at its own lattice constant. Structures, paths and vibrations are on quicker settings (450 eV, coarser grids and softer datasets), and the values under energies are single points at 500 eV. At each minimum and top the next lower total moment was tried too. So was the next higher, if the free guest and the empty sheet have that much, if moments were opposed, or if the gap for turning a spin was under 1.2 eV. Where a low-lying state had two or more unpaired electrons on separate atoms, one start with those opposed was tried as well. The values of rev-vdW-DF2, RPBE+D3(0) are single points at those structures, from r²SCAN+rVV10's lowest spin state and any of another total within 0.4 eV, and not their own minima or saddles. D3 is added by the library dftd3, with no three-body term. Each value under energies includes the change that r²SCAN+rVV10 gave on a shifted 4×4 k-mesh. The periodic cell is neutral, with one guest, and the sheet free-standing, with no substrate or field. Spin is collinear, with no spin–orbit coupling. Energies are static, with no zero-point or thermal terms, except where they say so.", "search": "The learned potential PET-MAD-S 1.6 proposed the structures. It relaxed the gas from 36 random places and turns within the sheet, each at a fixed height and within 3.1 Å of the defect's middle, and from ten above it. From 1 of the lowest of those in which the gas and the sheet stayed whole, it pulled the gas out to both sides, which gave 1 whole way through. r²SCAN+rVV10 followed the lowest from end to end, by our own optimiser: each image was relaxed across the path, with a spring to its proposed place, and the saddles of any highest humps were then converged with no spring. A saddle's order was tested only in the gas's own vibrations. Minima were relaxed in r²SCAN+rVV10 with every atom free and the cell fixed. No way was tried on which the gas comes out in pieces or changes atoms with the sheet, and reactions weren't searched for, so a lower route or minimum may exist.", "lab_check": "This kind missed four of its five marks against measurements, in r²SCAN+rVV10, one of them only for want of two rates. The barriers out of bilayer silica's cage for Ar, Kr and Xe are 1% under, 11% over and 22% over those that we infer from release temperatures on Ru (Zhong et al., Adv. Funct. Mater. 29, 1806583), so their rise from Ar to Xe is 57% too steep. Ten wells on graphene are 19% deeper in all than values scaled from graphite's, and neon's twice as deep. Three wells' heights are within 4%. Of twelve measured limits on rates through perfect sheets, ten are met, and for two we have no rate. We found no measured barrier for a known vacancy, boundary or hole, so those are unchecked.", "known_errors": "The search can miss a lower path or minimum. Eight random cases were searched again, harder and from another seed: seven gave the same within 2 meV, and one a top 16% higher. In cells 1.8 times as large, three cases on graphene and h-BN had tops and wells within 7%. The other functionals are at the main one's lattice constant, so part of their spread is strain. In graphene and h-BN, RPBE gains about 0.8 eV for each Å by which the sheet's bonds lengthen in all, which can be most of a low barrier, and rev-vdW-DF2 a third of that. On the chalcogenides that turns the relaxations' noise into up to 0.01 eV, or all of helium's well. ", "definitions": "Energies count from the free, relaxed gas and the empty sheet, unless they say otherwise. The path runs from above the sheet to below it. A height is that of the gas's centre of mass over the sheet's middle plane, as that lies about the opening. A well is a minimum in which the gas is whole, and none of its atoms lies within 1.2 times their covalent radii's sum of one of the sheet's. A minimum that fails that test counts as bonded, but for a noble gas's. The energy that is simply called the well's is that of the lowest before the path's first hump, or where the faces are alike, of any deeper one after its last, whose mirror image would come first. One within the opening is any between the first and last humps, and can lie outside the sheet. The contacts are the shortest, and the tightest for the atoms' covalent radii, and needn't be whole shells. An element's widening is the mean move, away from the gas and within the sheet's plane, of its atom that is nearest to the gas and any up to 0.3 Å further. A tilt is the angle of the line from its O to its C from the upward normal.", "empty_sheet": {"cell": "C112F10", "lattice_constant_A": 2.456, "faces_are_alike": true, "widest_straight_channel_radius_to_the_nuclei_A": 2.82, "buckling_A": 1.07, "cell_moment_muB": {"HSE06+D3(BJ)": 0.95, "rev-vdW-DF2": 0.0, "RPBE+D3(0)": 0.02}, "about_the_moments": "On so coarse a k-mesh a hybrid can give a sheet with little or no gap a false moment.", "about": "This is the lowest form that was found from starts near the plain cut. One whose atoms have hopped to other sites could be lower.", "largest_move_as_the_opening_relaxed_A": 1.67}, "free_gas": {"bonds_A": ["O–C 1.135"], "moment_muB": 0}, "outcome": "In r²SCAN+rVV10 the path's images show no hump of over 0.02 eV, so no saddle was climbed.", "energies": {"well_over_the_free_gas_eV": {"r²SCAN+rVV10": -0.185, "rev-vdW-DF2": -0.137, "RPBE+D3(0)": -0.119}}, "well": {"height_A": -0.37, "from_the_axis_A": 0.3, "tilt_degrees": 34, "own_bonds_A": ["O–C 1.136"], "closest_contacts_A": ["C to F 2.94", "C to F 2.94", "C to F 3.00", "C to F 3.00", "O to F 3.03", "O to F 3.04"], "bader_charge_e": 0.02, "largest_move_of_a_sheet_atom_A": 0.03, "cell_moment_muB": {"rev-vdW-DF2": 0.0, "RPBE+D3(0)": 0.01}}, "path": {"about": "In r²SCAN+rVV10 on the quicker settings and the coarser mesh, with the smearing's entropy. Here energies count from the first image, in which the gas is already near the sheet, at about -0.04 eV from the free gas. The images include the saddles that were climbed. The others are only roughly relaxed, on springs, and can lie a few per cent over those. Of two humps that mirror each other only one was climbed.", "images_height_A": [4.41, 3.88, 3.35, 2.82, 2.47, 2.12, 1.76, 1.42, 1.17, 0.87, 0.38, -0.1, -0.53, -1.0, -1.39, -1.58, -1.85, -2.35, -2.68, -2.86, -3.33, -3.87, -4.4], "images_eV": [0.0, -0.02, -0.06, -0.08, -0.1, -0.11, -0.12, -0.12, -0.1, -0.1, -0.13, -0.15, -0.15, -0.13, -0.11, -0.11, -0.11, -0.07, -0.04, -0.05, -0.04, -0.01, 0.01], "images_tilt_degrees": [117, 118, 122, 115, 105, 91, 82, 67, 66, 61, 43, 38, 33, 30, 34, 44, 63, 45, 31, 19, 13, 13, 15], "images_cell_moment_muB": [0.2, 0.3, 0.2, 0.1, 0.1, 0.1, 0.1, 0.3, 0.0, 0.3, 0.2, 0.3, 0.3, 0.1, 0.2, 0.2, 0.2, 0.1, 0.2, 0.0, 0.2, 0.1, 0.3]}, "structures": {"about": "Cartesian positions in Å, from r²SCAN+rVV10, of the guest and then of 30 of the sheet's atoms about its way.", "cell": [[19.648, 0.0, 0.0], [-9.824, 17.016, 0.0], [0.0, 0.0, 14.0]], "empty": ["C -3.05 4.62 0.23", "C -1.84 4.01 0.53", "C 1.84 -4.02 -0.53", "C -0.60 4.66 0.37", "C 0.64 4.01 0.43", "C 4.38 -2.53 0.04", "C 4.40 0.42 -0.53", "C 3.15 2.56 -0.45", "C 4.34 1.81 -0.38", "C 1.83 4.61 0.08", "C 3.08 3.89 -0.09", "C -5.53 0.34 0.24", "C -4.40 -0.41 0.53", "C -3.08 -3.89 0.08", "C -1.83 -4.61 -0.08", "C -4.34 -1.81 0.37", "C -3.15 -2.56 0.44", "C -4.38 2.53 -0.05", "C -0.64 -4.01 -0.44", "C 0.60 -4.66 -0.37", "F -0.66 -2.74 -0.89", "F -2.04 -1.94 0.89", "F -3.31 0.21 1.01", "F -3.34 1.93 -0.65", "F -1.84 2.76 1.00", "F 0.66 2.74 0.88", "F 2.05 1.94 -0.90", "F 3.31 -0.21 -1.01", "F 3.34 -1.93 0.64", "F 1.84 -2.76 -1.01"], "well": ["O -0.50 0.29 -0.77", "C 0.06 -0.03 0.17", "C -3.05 4.62 0.24", "C -1.84 4.02 0.53", "C 1.84 -4.01 -0.53", "C -0.60 4.66 0.37", "C 0.64 4.01 0.45", "C 4.38 -2.53 0.04", "C 4.40 0.42 -0.53", "C 3.15 2.56 -0.44", "C 4.34 1.81 -0.37", "C 1.83 4.62 0.08", "C 3.08 3.90 -0.08", "C -5.53 0.33 0.24", "C -4.40 -0.42 0.53", "C -3.08 -3.90 0.08", "C -1.83 -4.61 -0.08", "C -4.34 -1.81 0.37", "C -3.15 -2.56 0.44", "C -4.38 2.53 -0.05", "C -0.64 -4.01 -0.44", "C 0.60 -4.66 -0.37", "F -0.67 -2.74 -0.89", "F -2.05 -1.95 0.90", "F -3.31 0.21 1.01", "F -3.33 1.93 -0.64", "F -1.83 2.76 1.01", "F 0.67 2.75 0.91", "F 2.04 1.95 -0.89", "F 3.31 -0.21 -1.01", "F 3.34 -1.93 0.64", "F 1.83 -2.76 -1.01"]}, "run_times": ["r²SCAN+rVV10 relaxations of the perfect sheet's unit in VASP, at eight lattice constants (2 atoms): 292 s on 8 vCPUs (AMD EPYC).", "starting structures, relaxed by the learned potential PET-MAD-S 1.6, 2 runs (122 atoms): 149 to 703 s each on 4 vCPUs (AMD EPYC).", "r²SCAN+rVV10 relaxation in VASP, with any trials of other spin states, 10 runs (122 to 124 atoms): 2,271 to 25,558 s each on 16 vCPUs (AMD EPYC, Intel Xeon).", "r²SCAN+rVV10 relaxation in VASP, with any trials of other spin states (2 atoms): 258 s on 8 vCPUs (AMD EPYC).", "a search for resting places and paths, by the learned potential PET-MAD-S 1.6 (124 atoms): 715 s on 8 vCPUs (Intel Xeon).", "r²SCAN+rVV10 relaxation of one image across its path, in VASP, 23 runs (124 atoms): 1,756 to 4,304 s each on 16 vCPUs (AMD EPYC, Intel Xeon).", "single points in VASP, with any trials of other spin states, by r²SCAN+rVV10, rev-vdW-DF2, RPBE+D3(0), 2 runs (122 to 124 atoms): 39,121 to 50,329 s each on 16 vCPUs (AMD EPYC).", "a hybrid's single point in VASP, with no result as it passed its time limit: 54,004 s on 32 vCPUs (Intel Xeon).", "a hybrid's single point in VASP, with no result as it passed its time limit: 54,004 s on 60 vCPUs (Intel Xeon).", "the guest's vibrations by finite differences, in r²SCAN+rVV10, in VASP (2 atoms): 657 s on 8 vCPUs (AMD EPYC).", "single points in VASP, with any trials of other spin states, by r²SCAN+rVV10, rev-vdW-DF2, RPBE+D3(0) (2 atoms): 357 s on 8 vCPUs (AMD EPYC).", "single points in VASP, with any trials of other spin states, by r²SCAN+rVV10, HSE06+D3(BJ) (2 atoms): 195 s on 8 vCPUs (AMD EPYC).", "single points in VASP, with any trials of other spin states, by r²SCAN+rVV10, HSE06+D3(BJ) (122 atoms): 32,765 s on 32 vCPUs (AMD EPYC).", "single points in VASP, with any trials of other spin states, by r²SCAN+rVV10 (2 atoms): 113 s on 8 vCPUs (AMD EPYC)."]}